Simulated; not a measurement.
{"formula": "Nb3WS8", "space_group": "R3m", "property": "a calculation that gave no result", "of": {"calculation": "a calculation of field gradients", "settings": {"element": "Nb", "spin_orbit": false}}, "method": {"name": "a calculation of field gradients, for the crystal as relaxed in r²SCAN+rVV10", "program": "dft"}, "notes": ["The remaining notes are on the crystal's structure and ground state.", "r²SCAN+rVV10 can give a metal moments that are too large, or that the real one lacks, and can choose the wrong order."], "caution": "The crystal's structure or ground state is in some doubt; see the notes after the results.", "structure": {"cell": {"a": 3.299, "c": 73.476}, "sites": [["Nb", "3a", 0, 0, 0], ["Nb", "3a", 0, 0, 0.2497], ["Nb", "3a", 0, 0, 0.4994], ["W", "3a", 0, 0, 0.7497], ["S", "3a", 0, 0, 0.0624], ["S", "3a", 0, 0, 0.1037], ["S", "3a", 0, 0, 0.312], ["S", "3a", 0, 0, 0.3548], ["S", "3a", 0, 0, 0.5617], ["S", "3a", 0, 0, 0.6044], ["S", "3a", 0, 0, 0.8113], ["S", "3a", 0, 0, 0.8541]], "relaxed_in": "r²SCAN+rVV10", "starting_structure": "a calculated one from the Materials Project"}, "ground_state": {"method": "r²SCAN+rVV10", "program": "dft", "energy_above_hull_meV_per_atom": 18, "magnetic_order": "ferromagnetic", "kind_of_order_is_decided_in_this_method": false}, "notes_on_the_results": {"notes": ["The electrons settled in another state when they were calculated again.", "The remaining notes are on the crystal's structure and ground state.", "The magnetic order is undecided, since the lowest states are too close to rank with confidence."]}, "run_times": {"this_calculation": ["r²SCAN+rVV10 single point with electric field gradients, 3 runs (12 atoms, spin-polarised): from 98 s (800 k-points) to 8.5 min (484 k-points) on 16 vCPUs (AMD EPYC), summing to 17 min."]}}